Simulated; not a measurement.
{"material": "amorphous SiO₂/largely crystalline HfO₂ with an oxide layer of 75% Ge and 25% Ca", "family": "dipole layers between amorphous silica and largely crystalline hafnia", "design": {"dopant": "Ge", "codopant": "Ca", "share": 25}, "added_cations_1e14_per_cm2": {"Ca": 1.81, "Ge": 5.44}, "method": "Learned potentials made this structure. NEP89 quenched the two films, and PET-MAD relaxed them, and then, with every mass set to 25 u, melted the middle of the stack at 5000 K, held it at 3200 K for 4.5 ps, cooled it to 1400 K in 9 ps and then to 100 K, and relaxed it. r²SCAN at 500 eV (PAW, Γ point, dipole correction) then relaxed it for up to 12 steps, towards 0.12 eV/Å. Atoms tagged 0 stayed where the potentials put them, and those tagged 2 moved as one body. The undoped stacks' and crystalline oxides' values were calculated beforehand in the DFT code, with the same PAW files. A threshold shift is the vacuum step of a blank, which is the same stack with a layer of HfO₂, less this stack's.", "check_against_measurements": "This method missed its check: for six elements, differences between mean shifts were 0.32 V off, where 0.25 was allowed and predicting no change gives 0.44. That supports a large change's direction, and not its size. The other quantities are unchecked. No measured shift was compared for Ca. No measured shift was compared for Ge.", "limits": "There is no silicon channel, gate metal or fixed charge, and the layer was put at the interface by hand. The potentials have no explicit long-range electrostatics. PET-MAD's energies favour large dipoles more than r²SCAN's do, so it probably exaggerates differences between layers. The slab's free faces can set its gap. The melt's height is fixed by an assumed volume for each oxide, which the added thickness mostly repeats.", "note": "This is one small glass. Its step scatters from glass to glass by 0.6 to 1.2 V, depending on the layer, so only the mean of many is a prediction. A state's shares are as the DFT code divides it among the atoms, and another division would give other shares.", "zero_of_the_shifts": "The blank only adds HfO₂ to HfO₂, which should shift nothing, yet its vacuum step lies 0.26 ± 0.05 V from that of the stack with no layer, for an unknown cause. So the zero of these shifts is unsure by about that much, and those from the blank were mostly more negative than the measured ones. This layer's mean shift is negative from the blank and positive from the stack with no layer, so the calculation doesn't show which way it moves a threshold.", "threshold_shift_of_all_cells_V": {"mean": -0.26, "standard_error": 0.087, "cells": 128, "mean_from_the_stack_with_no_layer": 0.005}, "r2SCAN": {"vacuum_step_hafnia_less_silica_eV": -0.394, "slab_gap_eV": 3.09, "highest_filled_state_shares": {"Si": 0.0, "O": 0.95, "Hf": 0.05, "Ge": 0.0, "Ca": 0.0}, "lowest_empty_state_shares": {"Si": 0.06, "O": 0.59, "Hf": 0.03, "Ge": 0.31, "Ca": 0.02}, "threshold_shift_V": -0.568, "largest_force_left_eV_per_angstrom": 0.078, "dopants": {"Ca": {"effective_coordination_number": 5.13, "oxygen_bond_angstrom": 2.409, "share_of_its_oxygens_on_Si": 0.7, "share_of_its_oxygens_on_Hf": 0.4}, "Ge": {"effective_coordination_number": 3.79, "oxygen_bond_angstrom": 1.752, "share_of_its_oxygens_on_Si": 0.36, "share_of_its_oxygens_on_Hf": 0.55}}, "Si_O_Si_bridges": 41, "oxygens_on_one_Si": 14, "O_O_bonds": 0}, "structure_from_the_learned_potentials": {"cell_angstrom": [10.5, 10.5, 29.0], "elements": "Si O Si O O Si Si O Si O O O O Si O Si O O O O Si O Si O O Si Si Si O O O O Si O O Si O O O Si O O O Si O Si O O O O O O O Si Si O O O O O O O Si Si Si O Si O O Si O O Hf Hf Hf Hf Hf O O O Hf Hf O Hf Hf O O O O O O Hf O O O O O O Hf Hf O Hf O O O O O O Hf O O O Hf O Hf O Hf Hf O O O O O Hf O Hf O O O O O Hf Hf O Hf Hf O O O O O O O O Ge O O Ge O O O Ge Ca Ca Ge O O Ge Ge O O O O O O O", "tags": "1111001010010000000001011110000101010010101000101011001100011111111100112221222221112211211212121111121211121212221211212212121212211221211121221111111111111111111111", "positions_angstrom": [[7.068, 4.75, 9.191], [0.578, 4.5, 15.973], [0.787, 1.349, 11.348], [9.97, 0.934, 12.188], [0.617, 8.298, 5.796], [5.634, 7.336, 8.476], [5.792, 8.343, 16.848], [6.863, 6.361, 8.926], [8.346, 0.763, 12.06], [8.092, 10.269, 7.872], [0.619, 5.64, 5.932], [4.768, 7.884, 9.785], [3.835, 1.949, 5.306], [0.667, 4.243, 6.762], [4.625, 6.351, 7.65], [8.202, 0.136, 6.278], [4.425, 3.103, 7.547], [7.179, 9.641, 5.466], [0.771, 4.534, 8.36], [8.822, 2.155, 8.506], [4.677, 1.736, 8.386], [5.872, 4.135, 10.029], [8.435, 2.931, 7.14], [2.319, 9.088, 9.857], [2.627, 4.257, 13.107], [1.98, 7.95, 13.086], [3.664, 1.048, 11.179], [1.352, 7.004, 6.392], [7.817, 1.752, 6.155], [5.42, 7.312, 5.304], [9.778, 3.491, 6.44], [0.732, 7.581, 12.131], [3.579, 0.453, 5.949], [7.891, 4.708, 12.89], [2.006, 3.444, 6.329], [3.714, 8.758, 10.659], [9.753, 10.49, 5.797], [1.272, 7.04, 8.025], [3.268, 8.142, 12.106], [5.799, 8.831, 5.87], [4.469, 10.158, 11.044], [2.869, 7.014, 5.843], [2.2, 0.688, 11.846], [7.788, 0.97, 8.921], [6.238, 1.427, 8.71], [0.658, 9.84, 6.294], [8.371, 4.677, 10.26], [2.009, 0.063, 5.739], [10.277, 6.46, 9.923], [0.725, 9.852, 7.903], [7.953, 0.573, 10.499], [7.647, 2.148, 12.626], [3.978, 0.544, 7.527], [3.627, 3.347, 6.151], [10.057, 7.602, 11.048], [0.67, 0.796, 9.854], [5.976, 8.555, 7.464], [4.214, 4.76, 5.552], [7.401, 4.099, 7.662], [1.36, 7.862, 16.539], [10.139, 8.997, 10.249], [3.796, 1.808, 9.77], [8.831, 5.336, 11.655], [1.061, 5.888, 9.163], [8.154, 3.258, 13.741], [2.272, 6.688, 14.056], [0.875, 9.745, 9.464], [10.319, 4.98, 12.24], [4.566, 9.791, 5.388], [4.319, 6.324, 6.048], [1.123, 2.909, 11.236], [2.078, 5.467, 10.426], [6.948, 4.435, 22.164], [9.536, 2.681, 23.262], [4.285, 9.684, 23.255], [2.492, 4.507, 18.085], [9.538, 9.681, 23.26], [8.389, 0.935, 23.688], [5.539, 6.182, 21.679], [2.817, 6.184, 21.875], [1.702, 4.434, 22.166], [5.581, 6.425, 19.465], [3.873, 3.113, 18.722], [0.199, 2.641, 19.603], [9.535, 6.18, 23.262], [5.579, 4.437, 23.639], [2.025, 9.857, 18.132], [9.692, 7.623, 15.331], [0.329, 7.936, 23.628], [3.738, 5.947, 18.751], [6.85, 0.977, 20.012], [1.702, 7.935, 22.159], [7.855, 10.016, 13.023], [8.387, 4.434, 23.69], [9.626, 8.939, 18.191], [0.328, 4.43, 23.636], [1.843, 1.869, 14.521], [1.527, 1.016, 20.032], [2.695, 7.792, 18.222], [2.966, 1.147, 18.27], [6.614, 9.521, 17.722], [6.951, 7.929, 22.16], [8.536, 5.171, 16.863], [2.815, 2.686, 21.879], [4.393, 0.75, 19.576], [4.365, 8.258, 19.418], [9.18, 2.253, 16.864], [0.29, 2.676, 21.68], [5.627, 2.608, 19.544], [8.069, 6.18, 21.868], [6.808, 7.938, 20.077], [5.536, 2.692, 21.679], [6.952, 0.934, 22.161], [2.814, 9.685, 21.867], [0.48, 9.698, 19.507], [5.578, 0.936, 23.627], [5.755, 1.903, 15.752], [5.747, 9.703, 19.63], [8.389, 7.927, 23.688], [9.071, 3.699, 19.16], [8.064, 2.686, 21.874], [3.138, 7.938, 23.686], [9.656, 0.852, 19.026], [4.285, 2.686, 23.265], [6.643, 2.831, 17.64], [1.699, 0.934, 22.161], [1.587, 8.082, 19.968], [3.138, 0.933, 23.686], [1.208, 6.098, 18.133], [0.287, 9.685, 21.675], [5.579, 7.935, 23.632], [8.774, 0.043, 17.416], [0.344, 2.562, 15.724], [3.138, 4.438, 23.696], [4.287, 6.185, 23.264], [10.396, 6.211, 16.664], [5.538, 9.68, 21.672], [1.408, 2.528, 17.682], [6.208, 6.86, 17.444], [1.548, 4.093, 19.9], [0.294, 6.18, 21.682], [5.038, 5.688, 13.892], [0.329, 0.929, 23.634], [8.061, 9.682, 21.878], [3.466, 5.518, 14.55], [6.506, 8.423, 15.288], [6.314, 4.515, 19.894], [8.273, 3.59, 17.632], [3.236, 5.021, 16.166], [1.455, 9.169, 14.027], [4.165, 2.148, 12.286], [0.443, 8.904, 15.465], [6.85, 5.877, 15.35], [5.586, 4.07, 12.163], [1.409, 4.514, 11.761], [4.293, 1.199, 16.817], [7.085, 3.436, 14.928], [6.831, 9.999, 14.48], [3.183, 2.543, 13.729], [8.695, 6.984, 11.721], [5.441, 0.508, 14.283], [9.642, 2.948, 14.177], [10.304, 10.482, 15.984], [4.197, 8.415, 16.801], [4.493, 3.094, 14.675], [7.499, 0.551, 15.755]]}, "structure_after_r2SCAN": {"cell_angstrom": [10.5, 10.5, 29.0], "elements": "Si O Si O O Si Si O Si O O O O Si O Si O O O O Si O Si O O Si Si Si O O O O Si O O Si O O O Si O O O Si O Si O O O O O O O Si Si O O O O O O O Si Si Si O Si O O Si O O Hf Hf Hf Hf Hf O O O Hf Hf O Hf Hf O O O O O O Hf O O O O O O Hf Hf O Hf O O O O O O Hf O O O Hf O Hf O Hf Hf O O O O O Hf O Hf O O O O O Hf Hf O Hf Hf O O O O O O O O Ge O O Ge O O O Ge Ca Ca Ge O O Ge Ge O O O O O O O", "tags": "1111001010010000000001011110000101010010101000101011001100011111111100112221222221112211211212121111121211121212221211212212121212211221211121221111111111111111111111", "positions_angstrom": [[7.116, 4.759, 9.185], [0.769, 4.78, 15.682], [0.938, 1.455, 11.288], [10.109, 1.043, 12.088], [0.617, 8.298, 5.796], [5.634, 7.336, 8.476], [6.016, 8.562, 16.63], [6.863, 6.361, 8.926], [8.496, 0.877, 11.987], [8.092, 10.269, 7.872], [0.619, 5.64, 5.932], [4.816, 7.924, 9.768], [3.835, 1.949, 5.306], [0.667, 4.243, 6.762], [4.625, 6.351, 7.65], [8.202, 0.136, 6.278], [4.425, 3.103, 7.547], [7.179, 9.641, 5.466], [0.771, 4.534, 8.36], [8.822, 2.155, 8.506], [4.677, 1.736, 8.386], [5.967, 4.117, 10.052], [8.435, 2.931, 7.14], [2.413, 9.178, 9.806], [2.831, 4.432, 13.003], [2.09, 8.114, 13.016], [3.763, 1.119, 11.155], [1.352, 7.004, 6.392], [7.817, 1.752, 6.155], [5.42, 7.312, 5.304], [9.778, 3.491, 6.44], [0.847, 7.697, 12.077], [3.579, 0.453, 5.949], [8.052, 4.845, 12.747], [2.006, 3.444, 6.329], [3.802, 8.855, 10.613], [9.753, 10.49, 5.797], [1.272, 7.04, 8.025], [3.388, 8.24, 12.05], [5.799, 8.831, 5.87], [4.584, 10.243, 10.973], [2.869, 7.014, 5.843], [2.31, 0.744, 11.81], [7.788, 0.97, 8.921], [6.238, 1.427, 8.71], [0.658, 9.84, 6.294], [8.483, 4.755, 10.155], [2.009, 0.063, 5.739], [10.339, 6.531, 9.926], [0.725, 9.852, 7.903], [8.012, 0.597, 10.473], [7.818, 2.274, 12.535], [3.978, 0.544, 7.527], [3.627, 3.347, 6.151], [10.156, 7.723, 11.02], [0.822, 0.916, 9.783], [5.976, 8.555, 7.464], [4.214, 4.76, 5.552], [7.401, 4.099, 7.662], [1.547, 8.186, 16.371], [10.234, 9.119, 10.237], [3.788, 1.855, 9.735], [8.983, 5.461, 11.518], [1.089, 5.897, 9.148], [8.374, 3.42, 13.592], [2.382, 6.86, 13.997], [0.97, 9.848, 9.45], [10.458, 5.097, 12.136], [4.566, 9.791, 5.388], [4.319, 6.324, 6.048], [1.292, 3.008, 11.218], [2.172, 5.544, 10.342], [7.279, 4.758, 21.91], [9.867, 3.004, 23.008], [4.616, 10.007, 23.001], [2.798, 4.804, 17.928], [9.869, 10.004, 23.006], [8.72, 1.258, 23.434], [5.87, 6.505, 21.425], [3.148, 6.507, 21.621], [2.033, 4.758, 21.912], [5.882, 6.722, 19.238], [4.157, 3.398, 18.513], [0.48, 2.965, 19.379], [9.866, 6.503, 23.008], [5.91, 4.76, 23.385], [2.302, 10.168, 17.892], [9.881, 7.915, 15.15], [0.66, 8.26, 23.374], [4.026, 6.253, 18.539], [7.166, 1.269, 19.712], [2.033, 8.258, 21.904], [8.057, 10.12, 12.927], [8.718, 4.758, 23.436], [9.862, 9.27, 18.001], [0.659, 4.753, 23.382], [2.085, 2.043, 14.455], [1.83, 1.341, 19.789], [2.956, 8.075, 17.986], [3.229, 1.455, 18.066], [6.818, 9.772, 17.463], [7.282, 8.252, 21.906], [8.771, 5.47, 16.633], [3.146, 3.01, 21.624], [4.678, 1.052, 19.345], [4.657, 8.566, 19.141], [9.397, 2.554, 16.674], [0.621, 3.0, 21.426], [5.91, 2.899, 19.318], [8.4, 6.503, 21.614], [7.106, 8.252, 19.819], [5.867, 3.016, 21.425], [7.283, 1.257, 21.906], [3.146, 10.008, 21.613], [0.774, 10.023, 19.272], [5.909, 1.259, 23.373], [6.025, 2.145, 15.57], [6.024, 9.998, 19.389], [8.72, 8.25, 23.434], [9.368, 4.043, 18.923], [8.395, 3.009, 21.62], [3.469, 8.261, 23.431], [9.961, 1.181, 18.822], [4.616, 3.009, 23.011], [6.901, 3.116, 17.427], [2.03, 1.257, 21.907], [1.878, 8.398, 19.716], [3.469, 1.256, 23.432], [1.49, 6.361, 17.869], [0.618, 10.008, 21.421], [5.91, 8.258, 23.377], [8.982, 0.358, 17.274], [0.564, 2.839, 15.565], [3.469, 4.761, 23.442], [4.618, 6.508, 23.01], [10.648, 6.488, 16.435], [5.869, 10.003, 21.418], [1.66, 2.854, 17.482], [6.472, 7.1, 17.215], [1.837, 4.418, 19.694], [0.625, 6.503, 21.427], [5.232, 5.959, 13.721], [0.66, 1.252, 23.38], [8.392, 10.005, 21.624], [3.679, 5.769, 14.403], [6.722, 8.622, 15.085], [6.619, 4.818, 19.628], [8.514, 3.911, 17.427], [3.476, 5.197, 15.985], [1.612, 9.398, 13.87], [4.293, 2.243, 12.201], [0.602, 9.218, 15.319], [7.154, 6.184, 15.086], [5.734, 4.178, 12.2], [1.563, 4.623, 11.72], [4.541, 1.48, 16.602], [7.331, 3.662, 14.788], [7.026, 10.204, 14.344], [3.4, 2.725, 13.656], [8.788, 7.102, 11.664], [5.659, 0.73, 14.117], [9.87, 3.111, 13.977], [10.493, 10.798, 15.817], [4.423, 8.608, 16.528], [4.778, 3.337, 14.457], [7.738, 0.793, 15.563]]}, "run_times": ["melt and quench of 2 cells with the learned potential PET-MAD, 64 runs (166 atoms): 2,285 to 4,811 s each on 4 vCPUs (AMD EPYC, Intel Xeon).", "r²SCAN relaxation, 128 runs (166 atoms): 95 to 694 s each on 16 vCPUs (AMD EPYC, Intel Xeon).", "HSE06 single point, 4 runs (166 atoms): 393 to 558 s each on 16 vCPUs (AMD EPYC)."]}